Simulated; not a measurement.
{"formula": "Na4Ce3ThS8", "space_group": "R-3m", "property": "a calculation that gave no result", "of": {"calculation": "magnetocrystalline anisotropy", "settings": {"functional": "r2SCAN", "self-consistent": false}}, "method": {"name": "magnetocrystalline anisotropy, for the crystal as relaxed in r²SCAN", "program": "dft"}, "notes": ["The remaining notes are on the crystal's structure and ground state.", "r²SCAN leaves the 4f electron of trivalent Ce at the Fermi level, which can make an insulator a metal. A partly filled 4f shell has several states in r²SCAN, and a calculation can end in one that is up to 0.1 eV per atom above the lowest.", "r²SCAN can give a metal moments that are too large, or that the real one lacks, and can choose the wrong order."], "caution": "The crystal's structure or ground state is in some doubt; see the notes after the results.", "structure": {"cell": {"a": 8.288, "c": 19.919}, "sites": [["Na", "3a", 0, 0, 0], ["Na", "9e", 0.5, 0, 0], ["Ce", "9d", 0.5, 0, 0.5], ["Th", "3b", 0, 0, 0.5], ["S", "6c", 0, 0, 0.246], ["S", "18h", 0.1628, 0.8372, 0.5792]], "relaxed_in": "r²SCAN", "starting_structure": "a calculated one from the Alexandria database"}, "ground_state": {"method": "r²SCAN", "program": "dft", "energy_above_hull_meV_per_atom": 24, "magnetic_order": "ferromagnetic", "kind_of_order_is_decided_in_this_method": false}, "notes_on_the_results": {"notes": ["The anisotropy is not settled, since the spins' response to spin–orbit coupling could not be solved.", "The remaining notes are on the crystal's structure and ground state.", "The magnetic order is undecided, since the lowest states are too close to rank with confidence.", "The ground state's Fermi level lies about 0.4 eV above a gap of about 0.3 eV, with 1 electron between them for every 16 atoms."]}, "run_times": {"this_calculation": ["r²SCAN single point with force-theorem magnetic anisotropy, stopped by an error (16 atoms, 98 k-points, spin-polarised): 72 s on 16 vCPUs (Intel Xeon)."]}}